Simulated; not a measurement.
{"formula": "ZnTiO3", "space_group": "R3c", "property": "Seebeck coefficient against doping and temperature", "of": {"carriers": "electrons"}, "method": {"name": "Boltzmann equation at a constant relaxation time, on r²SCAN's bands with spin–orbit coupling", "program": "The DFT code and BoltzTraP2 26.3.1"}, "notes": ["BoltzTraP2 interpolated the bands from 225 k-points that symmetry leaves distinct, and misses further points near the edges by about 1 meV.", "Each mass is that of one parabolic band with as many electrons and the same conductivity or Seebeck coefficient.", "The values without an axis are for grains of all orientations side by side.", "While one sign of carrier conducts, the coefficient depends on how the relaxation time changes with energy, and not on its length. The second set of values has scattering in proportion to the density of states, which in doped crystals missed measurements by more, nearly always falling short, and sometimes had the wrong sign.", "Doping only moves the Fermi level in the static crystal's bands, which is crude at 10²¹ per cm³. Phonon drag and polarons are left out, and whether the crystal can be so doped or so heated isn't calculated.", "The remaining notes are on the crystal's structure and ground state.", "A real form can lie above another if it is made at high pressure or temperature. DFT can also misrank two forms, as r²SCAN puts rutile above anatase, and hcp Co above bcc.", "In a wide-gap oxide of Ti, V, Nb, Ta, Mo or W, the gap in r²SCAN is typically 0 to 15% below the measured edge of absorption, by our tests."], "caution": "Some of these results are doubtful; see the notes after them.", "structure": {"cell": {"a": 5.083, "c": 13.752}, "sites": [["Zn", "6a", 0, 0, 0], ["Ti", "6a", 0, 0, 0.2204], ["O", "18b", 0.0429, 0.3434, 0.2829]], "relaxed_in": "r²SCAN", "starting_structure": "a calculated one from the Materials Project"}, "values": {"net_doping_per_cm3": [1e+18, 1e+19, 1e+20, 1e+21], "seebeck_coefficient_microvolt_per_K": {"300 K": [-811, -613, -415, -223], "600 K": [-872, -673, -475, -277], "900 K": [-898, -700, -501, -302]}, "seebeck_coefficient_with_scattering_by_density_of_states_microvolt_per_K": {"300 K": [-735, -537, -341, -163], "600 K": [-843, -645, -447, -254], "900 K": [-889, -690, -492, -295]}, "seebeck_coefficient_by_axis_microvolt_per_K": {"a": {"300 K": [-808, -609, -412, -219], "600 K": [-868, -670, -471, -273], "900 K": [-895, -696, -498, -299]}, "c": {"300 K": [-816, -617, -420, -227], "600 K": [-876, -678, -479, -281], "900 K": [-902, -703, -505, -306]}}, "conductivity_over_relaxation_time_1e18_per_ohm_m_s": {"300 K": [0.0094, 0.093, 0.93, 8.7], "600 K": [0.0064, 0.064, 0.64, 6.2], "900 K": [0.005, 0.05, 0.5, 4.9]}, "conductivity_over_relaxation_time_by_axis_1e18_per_ohm_m_s": {"a": {"300 K": [0.0079, 0.079, 0.79, 7.3], "600 K": [0.0053, 0.053, 0.53, 5.1], "900 K": [0.0041, 0.041, 0.4, 3.9]}, "c": {"300 K": [0.012, 0.12, 1.2, 12], "600 K": [0.0087, 0.087, 0.87, 8.4], "900 K": [0.0069, 0.069, 0.69, 6.7]}}, "fermi_level_above_the_conduction_band_bottom_eV": {"300 K": [-0.18, -0.12, -0.06, 0.0], "600 K": [-0.42, -0.3, -0.18, -0.06], "900 K": [-0.68, -0.5, -0.32, -0.14]}, "conductivity_mass_in_electron_masses": {"300 K": [3.0, 3.0, 3.0, 3.2], "600 K": [4.4, 4.4, 4.4, 4.5], "900 K": [5.6, 5.6, 5.6, 5.8]}, "seebeck_mass_in_electron_masses": {"300 K": [12, 12, 12, 12], "600 K": [9.3, 9.4, 9.3, 9.1], "900 K": [7.6, 7.6, 7.6, 7.4]}, "highest_power_factor_over_relaxation_time_1e10_W_per_m_K2_s": {"300 K": 43, "600 K": 47, "900 K": 44}, "doping_at_that_power_factor_per_cm3": {"300 K": 1e+21, "600 K": 1e+21, "900 K": 1e+21}, "seebeck_coefficient_at_that_power_factor_microvolt_per_K": {"300 K": -223, "600 K": -277, "900 K": -302}, "gap_of_these_bands_eV": 3.26}, "ground_state": {"method": "r²SCAN", "program": "dft", "energy_above_hull_meV_per_atom": 35, "magnetic_order": "none"}, "notes_on_the_results": {"notes": ["The bands have a gap of 3.26 eV, against a gap of 3.28 eV without spin–orbit coupling.", "Within 0.3 eV of their bottom, the conduction bands have minima at a point near k = (0.25, 0.37, 0.99) (6 valleys), at a point near k = (0, 0.12, 0.2) (2 valleys, with one spin, 0.05 eV higher), at Γ (one valley, 0.06 eV higher), at a point near k = (0.12, 0.11, 0.01) (one valley, with one spin, 0.29 eV higher) and further off at other points. Here k is in the reciprocal axes of the conventional cell. Valleys with a barrier of under 15 meV between them count as one. Where the coupling parts the spins, a valley that is named for a point may lie beside it.", "The highest power factor is sought among the dopings of 10¹⁷ to 10²¹ per cm³ that give the coefficient the carriers' own sign, and leave the Fermi level within 0.5 eV of the gap. At 300, 600 and 900 K it is still rising at one of those limits.", "The remaining notes are on the crystal's structure and ground state.", "Another structure of this formula, one from the Materials Project in space group R-3, lies 26 meV per atom below the crystal."], "on_the_method": {"known_error": "In our only tests with gaps over 1 eV in r²SCAN, on three oxides and TiCoSb, whose gaps reach 2.2 eV, it fell short of all 14 measured coefficients, typically by a third."}}, "run_times": {"this_property": ["r²SCAN+SOC single point with band energies, 2 runs (10 atoms, 108 k-points): 8 s (bands at 49 k-points) and 26 s (bands at 216 k-points) on 16 vCPUs (AMD EPYC).", "BoltzTraP2, band interpolation and Boltzmann transport (10 atoms, 26 bands, 225 irreducible k-points): 16 s on 4 vCPUs (Intel Xeon).", "BoltzTraP2, band interpolation and search for valleys (10 atoms, 26 bands, 225 irreducible k-points): 3 s on 4 vCPUs (Intel Xeon).", "Together these used 10 vCPU-minutes."]}}